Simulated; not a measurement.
{"series": "Dopants on 12.5% of the Mo sites of 2H-MoS₂ (2.3×10²¹ cm⁻³)", "what_changes": "the dopant", "about": "These values are gathered from the members' own records, and the series may have further members that aren't given here. A pair of members is compared in the methods that have both. The methods disagree on it if two put it in opposite orders, each by more than any stated margin, and it's otherwise too close to tell if one is within that margin. Signs are counted likewise. A percentage is null where the mean size is within the margin. Agreement between methods doesn't show that they're right.", "quantities": [{"quantity": "free electrons for each dopant, with holes negative", "methods_and_checks": ["Plane-wave PAW calculations in VASP 6.6.1 (our patched build) of ordered supercells with the undoped lattice, on r²SCAN's structures (with rVV10 in a layered host), with no spin–orbit coupling. Our own script unfolds their bands onto the host's."], "members": [{"member": "Ti", "note": "In HSE06 its carriers are neither clearly free nor clearly bound. In HSE06 a band edge isn't well defined.", "r²SCAN": -2.0, "LAK": -2.0}, {"member": "V", "note": "In TASK the undoped host has a valley further into the gap than the edge that is followed.", "HSE06": -1.0, "r²SCAN": -1.0, "TASK": -1.0, "LAK": -1.0}, {"member": "Zr", "note": "In HSE06 its carriers are neither clearly free nor clearly bound. In HSE06 a band edge isn't well defined. In TASK the undoped host has a valley further into the gap than the edge that is followed.", "r²SCAN": -2.0, "TASK": -2.0, "LAK": -2.0}, {"member": "Nb", "note": "In TASK the undoped host has a valley further into the gap than the edge that is followed.", "HSE06": -1.0, "r²SCAN": -1.0, "TASK": -1.0, "LAK": -1.0}, {"member": "Ta", "note": "In TASK the undoped host has a valley further into the gap than the edge that is followed.", "HSE06": -1.0, "r²SCAN": -1.0, "TASK": -1.0, "LAK": -1.0}, {"member": "Re", "note": "In LAK it has a moment. In TASK the undoped host has a valley further into the gap than the edge that is followed.", "HSE06": 1.0, "r²SCAN": 1.0, "TASK": 1.0, "LAK": 1.0}], "agreement": {"margin": 0.15, "all methods": {"on_each_member's_sign": {"agree": 6, "disagree": 0}, "on_each_pair's_order": {"agree": 11, "disagree": 0, "too_close_to_tell": 4}}, "LAK against r²SCAN": {"on_each_member's_sign": {"agree": 6, "disagree": 0}, "on_each_pair's_order": {"agree": 11, "disagree": 0, "too_close_to_tell": 4}, "mean_difference": 0.0, "mean_absolute_difference_as_percent_of_the_mean_size": 0.0, "mean_absolute_difference_in_changes_between_members_as_percent_of_their_mean_size": 0.0}, "TASK against r²SCAN": {"on_each_member's_sign": {"agree": 5, "disagree": 0}, "on_each_pair's_order": {"agree": 7, "disagree": 0, "too_close_to_tell": 3}, "mean_difference": 0.0, "mean_absolute_difference_as_percent_of_the_mean_size": 0.0, "mean_absolute_difference_in_changes_between_members_as_percent_of_their_mean_size": 0.0}, "HSE06 against r²SCAN": {"on_each_member's_sign": {"agree": 4, "disagree": 0}, "on_each_pair's_order": {"agree": 3, "disagree": 0, "too_close_to_tell": 3}, "mean_difference": 0.0, "mean_absolute_difference_as_percent_of_the_mean_size": 0.0, "mean_absolute_difference_in_changes_between_members_as_percent_of_their_mean_size": 0.0}}}, {"quantity": "the gap between the cell's own filled and empty bands, at the undoped lattice, in eV", "methods_and_checks": ["Plane-wave PAW calculations in VASP 6.6.1 (our patched build) of ordered supercells with the undoped lattice, on r²SCAN's structures (with rVV10 in a layered host), with no spin–orbit coupling. Our own script unfolds their bands onto the host's. It's over the k-points that were run, and counts the dopant's own bands. It's negative where they overlap, and isn't given where the carriers are clearly free or a band is partly filled."], "members": [{"member": "Ti", "note": "In HSE06 its carriers are neither clearly free nor clearly bound. In HSE06 a band edge isn't well defined.", "HSE06": 0.175}, {"member": "V", "note": "In TASK the undoped host has a valley further into the gap than the edge that is followed."}, {"member": "Zr", "note": "In HSE06 its carriers are neither clearly free nor clearly bound. In HSE06 a band edge isn't well defined. In TASK the undoped host has a valley further into the gap than the edge that is followed.", "HSE06": 0.179}, {"member": "Nb", "note": "In TASK the undoped host has a valley further into the gap than the edge that is followed."}, {"member": "Ta", "note": "In TASK the undoped host has a valley further into the gap than the edge that is followed."}, {"member": "Re", "note": "In LAK it has a moment. In TASK the undoped host has a valley further into the gap than the edge that is followed."}]}, {"quantity": "the change in the gap between the host's band edges, at the undoped lattice, in eV", "methods_and_checks": ["Plane-wave PAW calculations in VASP 6.6.1 (our patched build) of ordered supercells with the undoped lattice, on r²SCAN's structures (with rVV10 in a layered host), with no spin–orbit coupling. Our own script unfolds their bands onto the host's. None of these functionals has the carriers' dynamical screening, which narrows a real doped crystal's gap, and only the hybrid has part of their exchange. The gap's narrowing by carriers missed our check: for Si in β-Ga₂O₃ and Zn in GaAs, HSE06 gave only about 12% of that inferred from measurements, and the meta-GGAs about 5%. It missed our check on the differences between one host's dopants. The array's shape matters. For 147 dopants in two shapes of cell, scaled to one concentration, r²SCAN's change of gap differed by a median of 0.012 eV (28% of it), and for one in ten by over 0.04 eV, or more than its own size. The edges are the host's own, at Γ and at 0.53 of the way from Γ to K, and each is the mean of any states that the dopant splits, at one k-point of the cell. Its own states, a split-off one or another valley may lie further into the gap."], "members": [{"member": "Ti", "note": "In HSE06 its carriers are neither clearly free nor clearly bound. In HSE06 a band edge isn't well defined.", "r²SCAN": -0.286, "LAK": -0.304}, {"member": "V", "note": "In TASK the undoped host has a valley further into the gap than the edge that is followed.", "HSE06": -0.243, "r²SCAN": -0.14, "TASK": -0.172, "LAK": -0.158}, {"member": "Zr", "note": "In HSE06 its carriers are neither clearly free nor clearly bound. In HSE06 a band edge isn't well defined. In TASK the undoped host has a valley further into the gap than the edge that is followed.", "r²SCAN": -0.206, "TASK": -0.262, "LAK": -0.22}, {"member": "Nb", "note": "In TASK the undoped host has a valley further into the gap than the edge that is followed.", "HSE06": -0.215, "r²SCAN": -0.129, "TASK": -0.162, "LAK": -0.14}, {"member": "Ta", "note": "In TASK the undoped host has a valley further into the gap than the edge that is followed.", "HSE06": -0.21, "r²SCAN": -0.13, "TASK": -0.167, "LAK": -0.143}, {"member": "Re", "note": "In LAK it has a moment. In TASK the undoped host has a valley further into the gap than the edge that is followed.", "HSE06": -0.071, "r²SCAN": -0.022, "TASK": -0.025, "LAK": -0.015}], "agreement": {"margin": 0.01, "all methods": {"on_each_member's_sign": {"agree": 6, "disagree": 0}, "on_each_pair's_order": {"agree": 12, "disagree": 0, "too_close_to_tell": 3}}, "LAK against r²SCAN": {"on_each_member's_sign": {"agree": 6, "disagree": 0}, "on_each_pair's_order": {"agree": 13, "disagree": 0, "too_close_to_tell": 2}, "mean_difference": -0.0112, "mean_absolute_difference_as_percent_of_the_mean_size": 8.9, "mean_absolute_difference_in_changes_between_members_as_percent_of_their_mean_size": 9.4}, "TASK against r²SCAN": {"on_each_member's_sign": {"agree": 5, "disagree": 0}, "on_each_pair's_order": {"agree": 7, "disagree": 0, "too_close_to_tell": 3}, "mean_difference": -0.0322, "mean_absolute_difference_as_percent_of_the_mean_size": 25.7, "mean_absolute_difference_in_changes_between_members_as_percent_of_their_mean_size": 29.3}, "HSE06 against r²SCAN": {"on_each_member's_sign": {"agree": 4, "disagree": 0}, "on_each_pair's_order": {"agree": 4, "disagree": 0, "too_close_to_tell": 2}, "mean_difference": -0.0795, "mean_absolute_difference_as_percent_of_the_mean_size": 75.5, "mean_absolute_difference_in_changes_between_members_as_percent_of_their_mean_size": 47.3}}}, {"quantity": "the change in the gap once the lattice is free, in eV", "methods_and_checks": ["Plane-wave PAW calculations in VASP 6.6.1 (our patched build) of ordered supercells with the undoped lattice, on r²SCAN's structures (with rVV10 in a layered host), with no spin–orbit coupling. Our own script unfolds their bands onto the host's. None of these functionals has the carriers' dynamical screening, which narrows a real doped crystal's gap, and only the hybrid has part of their exchange. The gap's narrowing by carriers missed our check: for Si in β-Ga₂O₃ and Zn in GaAs, HSE06 gave only about 12% of that inferred from measurements, and the meta-GGAs about 5%. It missed our check on the differences between one host's dopants. The array's shape matters. For 147 dopants in two shapes of cell, scaled to one concentration, r²SCAN's change of gap differed by a median of 0.012 eV (28% of it), and for one in ten by over 0.04 eV, or more than its own size. The edges are the host's own, at Γ and at 0.53 of the way from Γ to K, and each is the mean of any states that the dopant splits, at one k-point of the cell. Its own states, a split-off one or another valley may lie further into the gap. To that is added the undoped host's change of gap, in r²SCAN+rVV10, under the strain that would free the doped cell."], "members": [{"member": "Ti", "note": "In HSE06 its carriers are neither clearly free nor clearly bound. In HSE06 a band edge isn't well defined.", "r²SCAN": -0.382, "LAK": -0.4}, {"member": "V", "note": "In TASK the undoped host has a valley further into the gap than the edge that is followed.", "HSE06": -0.327, "r²SCAN": -0.224, "TASK": -0.255, "LAK": -0.241}, {"member": "Zr", "note": "In HSE06 its carriers are neither clearly free nor clearly bound. In HSE06 a band edge isn't well defined. In TASK the undoped host has a valley further into the gap than the edge that is followed.", "r²SCAN": -0.325, "TASK": -0.382, "LAK": -0.34}, {"member": "Nb", "note": "In TASK the undoped host has a valley further into the gap than the edge that is followed.", "HSE06": -0.31, "r²SCAN": -0.224, "TASK": -0.256, "LAK": -0.235}, {"member": "Ta", "note": "In TASK the undoped host has a valley further into the gap than the edge that is followed.", "HSE06": -0.301, "r²SCAN": -0.221, "TASK": -0.257, "LAK": -0.234}, {"member": "Re", "note": "In LAK it has a moment. In TASK the undoped host has a valley further into the gap than the edge that is followed.", "HSE06": -0.101, "r²SCAN": -0.052, "TASK": -0.055, "LAK": -0.045}], "agreement": {"margin": 0.01, "all methods": {"on_each_member's_sign": {"agree": 6, "disagree": 0}, "on_each_pair's_order": {"agree": 12, "disagree": 0, "too_close_to_tell": 3}}, "LAK against r²SCAN": {"on_each_member's_sign": {"agree": 6, "disagree": 0}, "on_each_pair's_order": {"agree": 12, "disagree": 0, "too_close_to_tell": 3}, "mean_difference": -0.0112, "mean_absolute_difference_as_percent_of_the_mean_size": 5.7, "mean_absolute_difference_in_changes_between_members_as_percent_of_their_mean_size": 7.4}, "TASK against r²SCAN": {"on_each_member's_sign": {"agree": 5, "disagree": 0}, "on_each_pair's_order": {"agree": 7, "disagree": 0, "too_close_to_tell": 3}, "mean_difference": -0.0318, "mean_absolute_difference_as_percent_of_the_mean_size": 15.2, "mean_absolute_difference_in_changes_between_members_as_percent_of_their_mean_size": 20.6}, "HSE06 against r²SCAN": {"on_each_member's_sign": {"agree": 4, "disagree": 0}, "on_each_pair's_order": {"agree": 3, "disagree": 0, "too_close_to_tell": 3}, "mean_difference": -0.0795, "mean_absolute_difference_as_percent_of_the_mean_size": 44.1, "mean_absolute_difference_in_changes_between_members_as_percent_of_their_mean_size": 32.4}}}, {"quantity": "the lattice's mean linear strain over the dopants' density, in Å³", "methods_and_checks": [{"for": ["Ti", "V", "Zr", "Nb", "Ta"], "about": "r²SCAN+rVV10 in VASP 6.6.1 (our patched build): the stress of an ordered supercell, relaxed at the undoped lattice, over the host's stiffness. Against measured lattices, for 17 dopants in Si, Ge, diamond, GaAs, GaSb and two oxides, the median error in the strain over the dopants' density was 0.25 Å³, or 9%, with every sign right, which passed our check. In those oxides, Nb's in SrTiO₃ was 1% too large, and Sn's in In₂O₃ 37% too small. It has no layered host."}, {"for": ["Re"], "about": "r²SCAN+rVV10 in VASP 6.6.1 (our patched build): the stress of an ordered supercell, relaxed at the undoped lattice, over the host's stiffness. Against measured lattices, for 17 dopants in Si, Ge, diamond, GaAs, GaSb and two oxides, the median error in the strain over the dopants' density was 0.25 Å³, or 9%, with every sign right, which passed our check. In those oxides, Nb's in SrTiO₃ was 1% too large, and Sn's in In₂O₃ 37% too small. It has no layered host. "}], "members": [{"member": "Ti", "note": "In HSE06 its carriers are neither clearly free nor clearly bound. In HSE06 a band edge isn't well defined.", "r²SCAN+rVV10": 0.12}, {"member": "V", "note": "In TASK the undoped host has a valley further into the gap than the edge that is followed.", "r²SCAN+rVV10": -1.61}, {"member": "Zr", "note": "In HSE06 its carriers are neither clearly free nor clearly bound. In HSE06 a band edge isn't well defined. In TASK the undoped host has a valley further into the gap than the edge that is followed.", "r²SCAN+rVV10": 2.53}, {"member": "Nb", "note": "In TASK the undoped host has a valley further into the gap than the edge that is followed.", "r²SCAN+rVV10": 0.37}, {"member": "Ta", "note": "In TASK the undoped host has a valley further into the gap than the edge that is followed.", "r²SCAN+rVV10": 0.41}, {"member": "Re", "note": "In LAK it has a moment. In TASK the undoped host has a valley further into the gap than the edge that is followed.", "r²SCAN+rVV10": -0.45}]}, {"quantity": "the strain across c over the dopants' density, in Å³", "methods_and_checks": [{"for": ["Ti", "V", "Zr", "Nb", "Ta"], "about": "r²SCAN+rVV10 in VASP 6.6.1 (our patched build): the stress of an ordered supercell, relaxed at the undoped lattice, over the host's stiffness. Against measured lattices, for 17 dopants in Si, Ge, diamond, GaAs, GaSb and two oxides, the median error in the strain over the dopants' density was 0.25 Å³, or 9%, with every sign right, which passed our check. In those oxides, Nb's in SrTiO₃ was 1% too large, and Sn's in In₂O₃ 37% too small. It has no layered host."}, {"for": ["Re"], "about": "r²SCAN+rVV10 in VASP 6.6.1 (our patched build): the stress of an ordered supercell, relaxed at the undoped lattice, over the host's stiffness. Against measured lattices, for 17 dopants in Si, Ge, diamond, GaAs, GaSb and two oxides, the median error in the strain over the dopants' density was 0.25 Å³, or 9%, with every sign right, which passed our check. In those oxides, Nb's in SrTiO₃ was 1% too large, and Sn's in In₂O₃ 37% too small. It has no layered host. "}], "members": [{"member": "Ti", "note": "In HSE06 its carriers are neither clearly free nor clearly bound. In HSE06 a band edge isn't well defined.", "r²SCAN+rVV10": 3.48}, {"member": "V", "note": "In TASK the undoped host has a valley further into the gap than the edge that is followed.", "r²SCAN+rVV10": 0.82}, {"member": "Zr", "note": "In HSE06 its carriers are neither clearly free nor clearly bound. In HSE06 a band edge isn't well defined. In TASK the undoped host has a valley further into the gap than the edge that is followed.", "r²SCAN+rVV10": 7.41}, {"member": "Nb", "note": "In TASK the undoped host has a valley further into the gap than the edge that is followed.", "r²SCAN+rVV10": 3.76}, {"member": "Ta", "note": "In TASK the undoped host has a valley further into the gap than the edge that is followed.", "r²SCAN+rVV10": 3.67}, {"member": "Re", "note": "In LAK it has a moment. In TASK the undoped host has a valley further into the gap than the edge that is followed.", "r²SCAN+rVV10": 0.47}]}, {"quantity": "the strain along c over the dopants' density, in Å³", "methods_and_checks": [{"for": ["Ti", "V", "Zr", "Nb", "Ta"], "about": "r²SCAN+rVV10 in VASP 6.6.1 (our patched build): the stress of an ordered supercell, relaxed at the undoped lattice, over the host's stiffness. Against measured lattices, for 17 dopants in Si, Ge, diamond, GaAs, GaSb and two oxides, the median error in the strain over the dopants' density was 0.25 Å³, or 9%, with every sign right, which passed our check. In those oxides, Nb's in SrTiO₃ was 1% too large, and Sn's in In₂O₃ 37% too small. It has no layered host."}, {"for": ["Re"], "about": "r²SCAN+rVV10 in VASP 6.6.1 (our patched build): the stress of an ordered supercell, relaxed at the undoped lattice, over the host's stiffness. Against measured lattices, for 17 dopants in Si, Ge, diamond, GaAs, GaSb and two oxides, the median error in the strain over the dopants' density was 0.25 Å³, or 9%, with every sign right, which passed our check. In those oxides, Nb's in SrTiO₃ was 1% too large, and Sn's in In₂O₃ 37% too small. It has no layered host. "}], "members": [{"member": "Ti", "note": "In HSE06 its carriers are neither clearly free nor clearly bound. In HSE06 a band edge isn't well defined.", "r²SCAN+rVV10": -6.59}, {"member": "V", "note": "In TASK the undoped host has a valley further into the gap than the edge that is followed.", "r²SCAN+rVV10": -6.47}, {"member": "Zr", "note": "In HSE06 its carriers are neither clearly free nor clearly bound. In HSE06 a band edge isn't well defined. In TASK the undoped host has a valley further into the gap than the edge that is followed.", "r²SCAN+rVV10": -7.24}, {"member": "Nb", "note": "In TASK the undoped host has a valley further into the gap than the edge that is followed.", "r²SCAN+rVV10": -6.4}, {"member": "Ta", "note": "In TASK the undoped host has a valley further into the gap than the edge that is followed.", "r²SCAN+rVV10": -6.12}, {"member": "Re", "note": "In LAK it has a moment. In TASK the undoped host has a valley further into the gap than the edge that is followed.", "r²SCAN+rVV10": -2.28}]}, {"quantity": "the holes' optical mass, in free electron masses", "methods_and_checks": ["Plane-wave PAW calculations in VASP 6.6.1 (our patched build) of ordered supercells with the undoped lattice, on r²SCAN's structures (with rVV10 in a layered host), with no spin–orbit coupling. Our own script unfolds their bands onto the host's. The masses missed our check against measured plasma energies: for 10 pairs of host and dopant, HSE06's median error was 32%, and the meta-GGAs' 19 to 34%. In HSE06, Mo in In₂O₃ got no mass, and counts as a miss. P in Ge was within 1%, Sn in In₂O₃ about 10% too light, C in GaAs 45% too heavy, and Nb in SrTiO₃ 65% too light. Two labs' masses for Al in ZnO themselves differ by a factor of 1.8. Between two shapes of cell, for 120 donors and acceptors in r²SCAN, the dopant's effect on the Fermi level differed by a median of 0.006 eV (2% of its depth), and for one in ten by over 0.04 eV (9%). Its effect on the mass differed by under 4% of the mass for nine in ten."], "members": [{"member": "V", "note": "In TASK the undoped host has a valley further into the gap than the edge that is followed.", "HSE06": 0.857, "r²SCAN": 0.962, "TASK": 0.942, "LAK": 0.967}, {"member": "Nb", "note": "In TASK the undoped host has a valley further into the gap than the edge that is followed.", "HSE06": 0.826, "r²SCAN": 0.927, "TASK": 0.897, "LAK": 0.93}, {"member": "Ta", "note": "In TASK the undoped host has a valley further into the gap than the edge that is followed.", "HSE06": 0.823, "r²SCAN": 0.921, "TASK": 0.894, "LAK": 0.925}], "agreement": {"margin": 0.07, "all methods": {"on_each_member's_sign": {"agree": 3, "disagree": 0}, "on_each_pair's_order": {"agree": 0, "disagree": 0, "too_close_to_tell": 3}}, "r²SCAN against HSE06": {"on_each_member's_sign": {"agree": 3, "disagree": 0}, "on_each_pair's_order": {"agree": 0, "disagree": 0, "too_close_to_tell": 3}, "mean_difference": 0.101, "mean_absolute_difference_as_percent_of_the_mean_size": 12.1, "mean_absolute_difference_in_changes_between_members_as_percent_of_their_mean_size": null}, "TASK against HSE06": {"on_each_member's_sign": {"agree": 3, "disagree": 0}, "on_each_pair's_order": {"agree": 0, "disagree": 0, "too_close_to_tell": 3}, "mean_difference": 0.0757, "mean_absolute_difference_as_percent_of_the_mean_size": 9.1, "mean_absolute_difference_in_changes_between_members_as_percent_of_their_mean_size": null}, "LAK against HSE06": {"on_each_member's_sign": {"agree": 3, "disagree": 0}, "on_each_pair's_order": {"agree": 0, "disagree": 0, "too_close_to_tell": 3}, "mean_difference": 0.105, "mean_absolute_difference_as_percent_of_the_mean_size": 12.6, "mean_absolute_difference_in_changes_between_members_as_percent_of_their_mean_size": null}}}, {"quantity": "the holes' optical mass over that of the undoped host's rigid bands with as many, less one, in %", "methods_and_checks": ["Plane-wave PAW calculations in VASP 6.6.1 (our patched build) of ordered supercells with the undoped lattice, on r²SCAN's structures (with rVV10 in a layered host), with no spin–orbit coupling. Our own script unfolds their bands onto the host's. Between two shapes of cell, for 120 donors and acceptors in r²SCAN, the dopant's effect on the Fermi level differed by a median of 0.006 eV (2% of its depth), and for one in ten by over 0.04 eV (9%). Its effect on the mass differed by under 4% of the mass for nine in ten."], "members": [{"member": "V", "note": "In TASK the undoped host has a valley further into the gap than the edge that is followed.", "HSE06": -2.0, "r²SCAN": 0.0, "TASK": 1.0, "LAK": 0.0}, {"member": "Nb", "note": "In TASK the undoped host has a valley further into the gap than the edge that is followed.", "HSE06": -6.0, "r²SCAN": -4.0, "TASK": -4.0, "LAK": -4.0}, {"member": "Ta", "note": "In TASK the undoped host has a valley further into the gap than the edge that is followed.", "HSE06": -6.0, "r²SCAN": -4.0, "TASK": -4.0, "LAK": -4.0}], "agreement": {"margin": 8.0, "all methods": {"on_each_member's_sign": {"agree": 0, "disagree": 0, "too_close_to_tell": 3}, "on_each_pair's_order": {"agree": 0, "disagree": 0, "too_close_to_tell": 3}}, "r²SCAN against HSE06": {"on_each_member's_sign": {"agree": 0, "disagree": 0, "too_close_to_tell": 3}, "on_each_pair's_order": {"agree": 0, "disagree": 0, "too_close_to_tell": 3}, "mean_difference": 2.0, "mean_absolute_difference_as_percent_of_the_mean_size": null, "mean_absolute_difference_in_changes_between_members_as_percent_of_their_mean_size": null}, "TASK against HSE06": {"on_each_member's_sign": {"agree": 0, "disagree": 0, "too_close_to_tell": 3}, "on_each_pair's_order": {"agree": 0, "disagree": 0, "too_close_to_tell": 3}, "mean_difference": 2.33, "mean_absolute_difference_as_percent_of_the_mean_size": null, "mean_absolute_difference_in_changes_between_members_as_percent_of_their_mean_size": null}, "LAK against HSE06": {"on_each_member's_sign": {"agree": 0, "disagree": 0, "too_close_to_tell": 3}, "on_each_pair's_order": {"agree": 0, "disagree": 0, "too_close_to_tell": 3}, "mean_difference": 2.0, "mean_absolute_difference_as_percent_of_the_mean_size": null, "mean_absolute_difference_in_changes_between_members_as_percent_of_their_mean_size": null}}}]}